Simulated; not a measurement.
{"formula": "Mn2AuI8", "space_group": "C2/m", "property": "magnetic ground state among collinear orders", "method": {"name": "r²SCAN+U+rVV10 (U = 1.7 eV on Mn)", "program": "dft", "known_error": "On oxides and halides with a U in our tests, it told rightly whether a magnet has a net moment or is an antiferromagnet in 158 of 184, missed measured ordered moments by 0.3 μB on average, and gave an order to 10 of 11 that really have none. Its competing phases and elements may have used any of our builds. Put on one zero, their energies agreed within 0.13 meV per atom in nine of ten, but about one magnetic run in fifty ended in another state."}, "notes": ["The moments are spins alone, and a site's is that within a sphere whose radius is about 0.4 of its atom's shortest bond.", "A label such as I1 counts that element's sites, in the structure's order.", "The values with spin–orbit coupling rest on a further run, with no atom moved and the spins started along c. All the others leave it out.", "The polarisation is averaged over about 0.1 eV."], "caution": "Some of these results are doubtful; see the notes after them.", "structure": {"cell": {"a": 12.58, "b": 7.878, "c": 11.341, "beta": 130.8}, "sites": [["Mn", "4i", 0.0837, 0, 0.3938], ["Au", "2a", 0, 0, 0], ["I", "4i", 0.1819, 0, 0.6923], ["I", "4i", 0.3482, 0, 0.4884], ["I", "8j", -0.021, 0.239, 0.1489]], "relaxed_in": "r²SCAN+U+rVV10 (U = 1.7 eV on Mn)", "starting_structure": "a calculated one from the Alexandria database"}, "values": {"magnetic_order": "ferromagnetic", "kind_of_order_is_decided_in_this_method": false, "net_moment_μB_per_formula_unit": 9.0, "magnetisation_T": 0.25, "site_moments_μB": {"Mn": 4.44, "I1": -0.06, "I2": -0.07}, "spin_polarisation_at_fermi_level_percent": 100, "whole_band_gap_of_the_insulating_spin_eV": 1.01, "with_spin_orbit": {"sizes_of_spin_moments_μB": {"Mn": 4.45}, "net_spin_moment_μB_per_formula_unit": 9.08}, "without_it_on_the_same_k_points": {"sizes_of_spin_moments_μB": {"Mn": 4.44}, "net_spin_moment_μB_per_formula_unit": 9.0}, "list_of_orders": [{"order": "parallel spins", "energy_meV_per_magnetic_atom": 0}, {"order": "spins opposed in none of the Mn–Mn pairs at 4.11 Å, all at 5.06 Å and all at 7.72 Å", "energy_meV_per_magnetic_atom": 1.2}, {"order": "spins opposed in none of the Mn–Mn pairs at 4.11 Å, all at 5.06 Å and none at 7.72 Å", "energy_meV_per_magnetic_atom": 2.4}, {"order": "spins opposed in none of the Mn–Mn pairs at 4.11 Å, none at 5.06 Å and all at 7.72 Å", "energy_meV_per_magnetic_atom": 2.6}, {"order": "spins opposed in all of the Mn–Mn pairs at 4.11 Å, none at 5.06 Å and none at 7.72 Å", "energy_meV_per_magnetic_atom": 57}]}, "ground_state": {"method": "r²SCAN+U+rVV10", "program": "dft", "energy_above_hull_meV_per_atom": 115}, "notes_on_the_results": {"notes": ["By their coarse meshes of k-points, the list's energies can be several meV off.", "The crystal's relaxation moved far from the starting structure.", "The magnetic order is undecided, since the lowest states are too close to rank with confidence. One of them has opposed spins and no net moment, and the values are for another.", "This is the lowest state found from 18 collinear starts. The list's distances and energies, per Mn, are from rougher runs with fewer k-points, on the structure relaxed from parallel spins. With the full k-points, and relaxed only where that promised a gain, the best other state lies 0.8 meV per Mn higher. The list leaves out further states, from +27 up.", "The electrons with a U may settle in several states, and this is the lowest that a search found in this cell.", "It is a half-metal, with its gap in the minority spin.", "The crystal comes out as a metal with its U, which suits insulators: a U favours moments, and an order of charges or orbitals that would open a gap can be missed."]}}